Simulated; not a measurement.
{"formula": "CsPuCl6", "space_group": "C2/m", "property": "effective masses", "method": {"name": "r²SCAN+rVV10 without spin–orbit coupling or phonons, as the bare bands' conductivity masses, averaged over each edge's carriers at 300 K", "program": "The DFT code and BoltzTraP2 26.3.1"}, "notes": ["A carrier's mass is the harmonic mean over directions.", "The distance to the next band is the least at one k-point, among the states within 0.1 eV of the edge.", "The moments are held in their order, which a real crystal may have lost at 300 K. Another order, even of nearly the same energy, can halve or double a heavy mass.", "Values are capped at 50 mₑ. A heavier mass is only rough, and the interpolation's noise can make it far too light.", "In reality an actinide's 5f bands are much changed by spin–orbit coupling and by correlation, which are left out, so the figures for any edge that is made of them are only a rough guide.", "The remaining notes are on the crystal's structure and ground state.", "A partly filled 5f shell has several states in r²SCAN, and a calculation can end in one that is up to 0.1 eV per atom above the lowest, with another gap and another ranking of the magnetic orders. An order of the 5f electrons can distort a crystal far more here than it really does: in our tests it strained a cubic one by 3.5%.", "r²SCAN puts the filled 5f levels of plutonium too high and the empty ones too low, so the real gap may be much wider than r²SCAN's, as it was by 1.5 to 2 eV in our tests of three dioxides.", "r²SCAN+rVV10 can choose the wrong magnetic order, or give one to a crystal that really has none."], "caution": "Some of these results are doubtful; see the notes after them.", "structure": {"cell": {"a": 12.117, "b": 7.01, "c": 7.153, "beta": 118.25}, "sites": [["Cs", "2a", 0, 0, 0], ["Pu", "2d", 0, 0.5, 0.5], ["Cl", "4i", 0.3962, 0, 0.7306], ["Cl", "8j", 0.1494, 0.2485, 0.7306]], "relaxed_in": "r²SCAN+rVV10", "starting_structure": "a calculated one from the Alexandria database"}, "values": {"electron_mass_mₑ": "over 50", "electron_masses_by_direction_mₑ": {"along b": "over 50", "at 23° from the normal to the ab plane": "over 50", "along [10−1]": "over 50"}, "electron_density_of_states_mass_mₑ": 27, "effective_density_of_conduction_states_at_300_K_per_cm3": 3.6e+21, "distance_to_the_next_conduction_band_of_its_spin_eV": 0.16, "hole_mass_mₑ": 9.9, "hole_masses_by_direction_mₑ": {"at 7° from the normal to the ab plane": 7.7, "along b": 8.5, "at 7° from a": 18}, "hole_density_of_states_mass_mₑ": 11, "effective_density_of_valence_states_at_300_K_per_cm3": 8.6e+20, "distance_to_the_next_valence_band_of_its_spin_eV": 0.01}, "ground_state": {"method": "r²SCAN+rVV10", "program": "dft", "energy_above_hull_meV_per_atom": 67, "magnetic_order": "antiferromagnetic"}, "notes_on_the_results": {"notes": ["Electrons: 8400 mₑ along b, 18000 at 23° from the normal to the ab plane and over 100000 along [10−1], with a harmonic mean of 17000. Their density-of-states mass, with all bands and valleys, is 27.4 mₑ. At the edge's own wavevector, the next band of its spin lies 0.31 eV higher. Among the states within 0.1 eV of the edge, that vertical distance falls to about 0.16 eV.", "The gap of these bands, 1.17 eV, is well under HSE06's, 2.13, so their edges may be other states than the real ones, or have other shapes.", "The magnetic cell is twice as large as the crystal's primitive cell. That folds the bands, so the next band can be the same one, brought from another wavevector.", "The remaining notes are on the crystal's structure and ground state.", "The crystal's relaxation began in space group R-3m with 8 atoms in the primitive cell, and didn't keep that symmetry.", "The ground state's moments on plutonium are the spins alone, without the orbital moments that spin–orbit coupling brings. The real moments on plutonium, and their order, may be quite different, or they may vanish."], "on_the_method": {"known_error": "We have no test on magnets or on bands as narrow as its electrons' and holes', whose masses depend strongly on the functional, and whose real carriers often hop as small polarons."}}, "run_times": {"this_property": ["r²SCAN+rVV10 single point with band energies, 6 runs (16 atoms, 81 k-points, spin-polarised): from 1.9 min (bands at 1 k-point) to 3.3 min (bands at 320 k-points) on 16 vCPUs (Intel Xeon), summing to 16 min.", "BoltzTraP2, band interpolation and Boltzmann transport (16 atoms, 24 bands, 304 irreducible k-points): 12 s on 4 vCPUs (Intel Xeon).", "Together these used 4.3 vCPU-hours."]}}